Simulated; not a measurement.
{"formula": "La2CuAu2", "space_group": "C2/m", "property": "orbital make-up of the electronic states", "method": {"name": "r²SCAN, with Löwdin's projections of the states", "program": "our DFT code", "known_error": "In our tests on 61 crystals, our DFT code and VASP agreed within 0.05 eV on a centre and 1 point on a share nine times in ten, but another choice of orbitals often changes a share by 10 to 60% of itself, and typically moves a centre by 0.1 eV, or by 0.3 for an early metal's d and 0.7 for a metal's p."}, "notes": ["Our DFT code projects the states on free atoms' orbitals, made orthogonal by Löwdin's method, and our own script averages over energy, so counts and shares are approximate.", "A shell's centre is the mean energy of the middle 80% of its filled states, over all its element's atoms, and its marks are the means around their 10% and 90% points. Its count includes its share of the bonds, so a formally empty shell has one too.", "Energies are from the Fermi level, and states are counted down to −12 eV, or −17 for La 5d. A shell may have gaps between its marks, so its centre is a mean and needn't be a level. Weight in a distant band can pull a mark far out, and the centre too.", "Densities of states are of both spins, and are converged to about 5%, except beside narrow peaks and in dips. Those at the Fermi level are averaged over about 0.1 eV, so beside a steep edge they take in its tail.", "The rest of the states lies in shells that aren't named, such as most elements' outer s, or in no orbital, as between the atoms. Most metals' empty p shells aren't projected on, so their neighbours' counts and shares take in part of that weight.", "The d shell of La is wide enough to take in part of the neighbours' states, so its weight in the filled states and at the Fermi level can be too high.", "The f shell of La is empty in the free atom, so its count is mixed in from other states, and its weight in the filled states and at the Fermi level depends much on the projection.", "These states are calculated without spin–orbit coupling, which would split Au 5d."], "structure": {"cell": {"a": 11.109, "b": 4.291, "c": 11.619, "beta": 116.84}, "sites": [["La", "4i", 0.0385, 0, 0.3542], ["La", "4i", 0.1884, 0, 0.1117], ["Cu", "4i", 0.2781, 0, 0.6783], ["Au", "4i", 0.3574, 0, 0.4194], ["Au", "4i", 0.4749, 0, 0.1194]], "relaxed_in": "r²SCAN", "starting_structure": "a calculated one from the Alexandria database"}, "values": {"filled_shells": {"La 5d": {"electrons_per_atom": 2.2, "centre_eV": -2.37, "lower_mark_eV": -5.6, "upper_mark_eV": -0.2}, "La 4f": {"electrons_per_atom": 0.2, "centre_eV": -2.25, "lower_mark_eV": -5.3, "upper_mark_eV": -0.2}, "Cu 3d": {"electrons_per_atom": 9.7, "centre_eV": -2.99, "lower_mark_eV": -4.2, "upper_mark_eV": -2.5}, "Au 5d": {"electrons_per_atom": 9.6, "centre_eV": -5.08, "lower_mark_eV": -5.8, "upper_mark_eV": -4.0}}, "states_at_the_fermi_level_per_eV_per_atom": 0.76, "mean_states_per_eV_per_atom_in_ranges_from_the_fermi_level": {"−1.5 to 0 eV": 0.49, "−0.3 to 0 eV": 0.66, "0 to 0.3 eV": 0.8, "0 to 1.5 eV": 1.05}, "shares_at_the_fermi_level_percent": {"La 5d": 62, "La 4f": 7, "Au 5d": 3, "Cu 3d": 2, "the rest": 27}, "states_at_the_fermi_level_per_eV_per_atom_of_its_element": {"La 5d": 1.18, "La 4f": 0.13, "Cu 3d": 0.065, "Au 5d": 0.061}}, "ground_state": {"method": "r²SCAN", "program": "our DFT code", "energy_above_hull_meV_per_atom": 29, "magnetic_order": "none"}, "notes_on_the_results": {"notes": ["Within 1.5 eV of the Fermi level the density of states, per eV and atom and averaged over about 0.1 eV, is highest (1.50) at +0.95 eV. Within 1.5 eV of the Fermi level it is lowest (0.22) at the lower end of that range."]}, "run_times": {"this_property": ["Our DFT code, r²SCAN single point with density of states (10 atoms, 9×9×9 k-mesh, 17×17×17 k-mesh for the density of states): 3.6 min on 16 vCPUs (AMD EPYC)."]}}